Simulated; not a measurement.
{"formula": "HfNbS4", "space_group": "C2/m", "property": "optical response and colour of a metal", "method": {"name": "r²SCAN+rVV10", "program": "dft", "known_error": "In our tests on 21 metals, its reflectance near 633 nm missed the measured one by 4 percentage points in the median, but by 19 to 28 in copper, TiN and AuAl₂, and in an earlier test by 38 in VN."}, "notes": ["The spectrum is that of independent particles, without local fields or spin–orbit coupling. The free electrons' damping isn't calculated, but taken as 0.1 eV. The transitions between bands are smeared by 0.1 eV, and their lifetimes, which would smooth peaks and dips, are left out.", "A reflectance is a flat surface's at normal incidence, and the colour is that of its mirror reflection in daylight. They and ε are means over polarisations. The film is free-standing and has that mean ε, and the sunlight is AM1.5G. The sphere is far smaller than the wavelength, and a value for a range is a mean over photon energy.", "Local fields would change ε most for light polarised perpendicular to its layers.", "The lowest plasmon is taken as the first energy at which ε₁ rises through zero with an ε₂ under 2, or under 5 if that zero is sharp. The strongest peak of energy loss can lie far higher."], "values": {"unscreened_plasma_energy_of_free_electrons_eV": 3.25, "least_unscreened_plasma_energy_over_polarisations_eV": 1.11, "polarisation_of_plasmon_and_onset": "in the direction in which the crystal conducts best", "lowest_plasmon_eV": 1.19, "interband_onset_eV": null, "width_of_clear_window_above_plasmon_eV": 0.06, "reflectance_percent": {"450 nm": 30, "550 nm": 36, "633 nm": 34, "650 nm": 33}, "permittivity_at_633_nm": {"ε1": 8.2, "ε2": 8.5}, "interband_ε2": {"0.5 eV": 3.0, "0.75 eV": 1.4, "1 eV": 1.1, "1.25 eV": 1.8, "1.5 eV": 4.7, "2 eV": 8.6, "3 eV": 5.7, "5 eV": 8.6}, "colour_CIELAB": {"L*": 66, "a*": -4, "b*": 7, "C*": 8}, "sunlight_absorbed_by_an_opaque_piece_percent": 65, "daylight_through_a_10_nm_film_percent": 44, "width_of_hyperbolic_range_eV": 0.66, "absorption_of_a_small_sphere_in_water_um2_per_um3": {"400 to 700 nm": 15, "700 to 1350 nm": 7.7}, "mean_interband_ε2_from_800_to_2500_nm": 2.1}, "structure": {"cell": {"a": 13.28, "b": 3.484, "c": 6.078, "beta": 117.53}, "sites": [["Hf", "2a", 0, 0, 0], ["Nb", "2d", 0, 0.5, 0.5], ["S", "4i", 0.1261, 0, 0.4646], ["S", "4i", 0.3733, 0, 0.0456]], "relaxed_in": "r²SCAN+rVV10", "starting_structure": "a calculated one from the Alexandria database"}, "ground_state": {"method": "r²SCAN+rVV10", "program": "dft", "energy_above_hull_meV_per_atom": 65, "magnetic_order": "none"}, "notes_on_the_results": {"notes": ["The free electrons' plasma energy is 3.25 eV (4.2 along b, 3.6 along c and 1.1 perpendicular to the bc plane). The plasmon is given for light polarised in the direction in which the crystal conducts best. With the transitions between bands, the lowest plasmon lies at 1.19 eV, where that polarisation's ε₁ rises through zero and ε₂, with the free electrons' part, is 1.5.", "Up to 8 eV, the mean ε₂ of the transitions between bands has local peaks of 9.5 at 2.2 eV, 9.3 at 5.2 eV and 8.9 at 6.3 eV. For light polarised in the direction in which the crystal conducts best, the ε₂ of the transitions between bands is already over 1 at 0.3 eV, the lowest energy that is looked at, so no onset is given. But it falls under 1 higher up. Counting only energies below 5 eV, it stays there longest from 0.95 eV, and that stretch ends at 1.25 eV. It stays under 1 from the plasmon up to 1.25 eV, which is a clear window of 0.06 eV, less than the transitions are smeared by.", "At 633 nm, by axis, ε is 7.1 + 7.6i along b, 8.0 + 14i at 17° from c and 9.3 + 4.2i at 10° from a. Depending on the polarisation, the reflectance runs from 28 to 43%, a contrast of 15 points.", "Between 0.5 and 5 eV, a small sphere of it in water absorbs with its most prominent peak at 1.10 eV, where its cross-section for each volume is 26 μm² per μm³ and ε is −3.4 + 1.7i for the polarisation that absorbs most. The sphere's plasmon needs ε₁ near −3.5 and a small ε₂.", "From 0.48 eV to 1.14 eV the crystal is hyperbolic: ε₁ is negative for one polarisation and positive for another, and in both larger in size than ε₂. The loss matters least at 0.68 eV, where ε is −29 + 7.9i along b and 5.7 + 0.77i perpendicular to the bc plane. Its lower end is set by the positive ε₁, and just beyond it ε is 2.1 + 2.1i perpendicular to the bc plane. Its upper end is set by the negative ε₁, and just beyond it ε is −1.5 + 1.5i along b."]}, "run_times": {"this_property": ["r²SCAN+rVV10 single point with independent-particle optics (6 atoms, 525 k-points, 80 bands, k·p interpolation between the k-points): 74 s on 4 vCPUs (AMD EPYC)."]}}